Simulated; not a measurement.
{"material": "amorphous Si₆₀H₃₀C₁₀ at 1.992 g/cm³", "nominal_atomic_percent": {"C": 10.0, "H": 30.0, "Si": 60.0}, "how_its_cells_were_made": "Learned potentials (NEPs) cooled 6 melts of about 127 atoms (starting temperature 2600 to 2900 K) at 5.8 to 25 K/ps, at the stated density. Of several coolings of each, the amorphous one of lowest energy was annealed by the learned potential PET-MAD. The amorphous ones were 6 from NEP89. VASP, in r²SCAN+rVV10 without spin, then relaxed each glass's atoms at 0 K. Springs hindered gas molecules from forming while it was hot. The density is an input. So fast a quench leaves far more dangling bonds than a real film has, and the composition may really crystallise or unmix.", "caution": "Some of these results are doubtful; see the notes after them.", "remarks": ["Some of these results are doubtful; see the notes after them."], "cell": "Number 2 of 6. One cell's values scatter about the glass's.", "atoms_in_the_cell": {"C": 12, "H": 38, "Si": 76}, "structure": {"method": "A learned potential's quench, last relaxed in r²SCAN+rVV10 by our DFT code.", "cubic_cell_side_angstrom": 12.453, "positions_angstrom": {"C": [[9.02, 5.94, 5.95], [11.05, 10.76, 2.93], [8.65, 5.5, 0.87], [2.7, 11.46, 4.61], [7.71, 6.7, 0.93], [0.89, 7.94, 1.24], [7.67, 11.15, 3.69], [10.54, 9.39, 2.52], [7.03, 10.03, 2.86], [3.66, 10.66, 0.92], [5.08, 10.27, 1.23], [5.65, 10.43, 2.43]], "H": [[7.08, 6.71, 0.03], [9.37, 5.51, 1.68], [1.53, 7.6, 0.43], [7.65, 9.82, 1.98], [3.64, 12.01, 4.64], [9.2, 5.48, 12.38], [11.15, 10.84, 4.01], [5.8, 0.42, 0.91], [5.05, 6.8, 10.55], [6.42, 8.41, 11.66], [10.38, 11.55, 2.6], [8.62, 10.86, 4.14], [12.38, 7.44, 1.17], [0.74, 9.02, 1.16], [9.59, 9.16, 3.0], [1.86, 12.15, 4.67], [7.97, 11.61, 0.6], [8.26, 7.64, 0.93], [10.39, 9.33, 1.43], [11.32, 12.27, 0.5], [7.0, 11.45, 4.51], [3.34, 11.45, 1.61], [7.85, 12.04, 3.07], [3.36, 0.5, 2.58], [9.45, 6.72, 3.36], [5.65, 9.78, 0.44], [9.91, 1.07, 2.41], [2.67, 10.78, 5.46], [0.89, 9.47, 3.78], [2.99, 9.81, 1.13], [12.03, 10.97, 2.49], [11.23, 8.6, 2.8], [3.8, 8.04, 1.4], [5.07, 10.92, 3.21], [9.48, 2.83, 0.85], [1.35, 7.71, 2.2], [2.65, 10.88, 3.69], [8.08, 4.57, 0.92]], "Si": [[7.19, 11.24, 7.77], [5.14, 8.38, 8.58], [6.63, 4.6, 3.6], [1.29, 3.4, 5.66], [4.49, 1.37, 6.8], [4.95, 5.3, 10.57], [10.12, 2.88, 7.69], [6.9, 1.11, 7.13], [8.75, 8.5, 9.4], [7.29, 4.48, 10.14], [0.98, 4.3, 7.97], [5.99, 1.88, 1.16], [12.1, 8.31, 8.34], [3.35, 7.09, 7.71], [4.71, 3.17, 8.25], [1.53, 0.52, 11.47], [10.51, 11.36, 7.04], [3.1, 11.21, 11.62], [8.15, 7.7, 5.91], [1.16, 5.15, 4.01], [12.19, 1.02, 0.41], [6.61, 8.92, 10.28], [8.51, 11.72, 11.66], [6.79, 11.22, 10.11], [11.91, 2.19, 4.7], [2.78, 1.85, 2.82], [3.91, 2.89, 1.1], [11.34, 6.37, 10.88], [8.85, 9.6, 7.26], [3.84, 5.08, 0.28], [8.07, 2.49, 8.82], [4.26, 6.72, 1.88], [1.8, 4.5, 11.71], [1.79, 7.85, 9.16], [3.0, 7.81, 5.48], [3.29, 4.94, 8.69], [5.13, 8.68, 5.43], [3.41, 2.51, 5.02], [6.53, 6.63, 2.42], [0.46, 1.92, 2.51], [3.26, 6.09, 3.92], [0.88, 8.8, 5.11], [12.4, 4.2, 2.24], [5.18, 10.24, 7.18], [9.21, 6.08, 9.63], [9.95, 5.29, 7.48], [4.65, 4.47, 4.83], [11.99, 4.61, 12.42], [4.67, 12.2, 10.12], [5.81, 4.79, 6.85], [12.04, 2.63, 9.1], [6.89, 8.41, 3.92], [10.21, 1.15, 5.96], [1.54, 11.22, 8.37], [4.99, 2.09, 10.37], [10.12, 5.95, 4.46], [9.34, 2.44, 2.29], [11.88, 8.81, 10.66], [11.12, 2.6, 11.37], [9.97, 10.16, 10.63], [10.61, 3.83, 3.64], [9.01, 1.41, 10.77], [8.08, 2.07, 5.32], [0.31, 0.41, 9.43], [6.15, 7.14, 6.96], [0.09, 10.12, 6.9], [12.07, 6.18, 7.32], [1.03, 5.83, 9.99], [7.2, 2.41, 3.08], [7.79, 4.51, 5.63], [3.74, 11.9, 7.94], [1.68, 9.81, 10.35], [7.04, 2.57, 11.61], [10.53, 12.08, 9.32], [2.89, 2.42, 11.48], [12.24, 6.73, 5.05]]}}, "density": {"method": "It's an input.", "g_per_cm3": 1.99}, "pressure": {"method": "The static pressure at that density, in r²SCAN+rVV10 by our DFT code.", "known_error": "It was within 1.5 GPa of VASP's in 19 films. It depends on the quench, and isn't a prediction of a deposited film's stress.", "gpa": -0.3}, "thermal_conductivity": {"method": "Calculated by the harmonic theory of Allen and Feldman, in r²SCAN+rVV10 without spin, by our plane-wave PAW DFT code. That relaxed the cell's atoms again at its volume, to 0.003 eV/Å, and found its force constants by perturbation theory, at 500 eV and the k-point (¼, ¼, ¼). They were interpolated to 4×4×4 wavevectors. The long-ranged forces of the Born charges are left out in this cell, where the filled and empty levels at that k-point, which may be a defect's, lie within 0.5 eV, and the levels there are smeared by 0.05 eV. A mode's diffusivity sums its couplings to the others by the heat flux, and we gave that sum's delta function a Gaussian's standard deviation of 1.1 meV, which is four spacings of the lower half of the modes. The modes have Bose–Einstein statistics, and the structure is frozen at every temperature. Anharmonicity, the long free paths of sound waves, any electrons' heat and a film's interfaces are left out.", "known_error": "It failed its check, and can read far too low. For 17 films of silicon nitride, silicon and carbon at room temperature, it gave a median 0.7 of the measured value, and 0.4 to 1.0 for eight in ten. It told them apart no better than one constant does. Hydrogenated silicon came out at a third of the measured value, and a bulk diamond-like carbon at under a tenth. Three carbon films read 0.8 to 1.5 at room temperature, and 0.4 to 0.9 at 100 K.", "cautions": ["Some of these results are doubtful; see the notes after them."], "at_300_k_w_per_m_k": 0.551, "along_x_y_and_z_at_300_k_w_per_m_k": [0.606, 0.562, 0.486], "by_temperature_w_per_m_k": {"100 K": 0.344, "150 K": 0.442, "200 K": 0.498, "250 K": 0.531, "300 K": 0.551, "400 K": 0.574, "500 K": 0.586, "600 K": 0.592}, "notes_on_the_results": {"cautions": ["In this cell, halving or doubling the Gaussian changes the value at 100 K by 11%."]}}, "notes_on_the_results": {"caution": ["Some or all of this glass's cells have partly unmixed, into domains about as wide as a cell. So the values can depend on the cell's size, and needn't be a uniform glass's."], "remarks": ["The cells together hold free molecules, which a real film might lose: 1 C2H6, 1 C3H8, 12 CH4."]}, "run_times": ["r²SCAN+rVV10 relaxation, perturbation theory and Allen–Feldman sums in our DFT code (126 atoms): 1,959 s on 16 vCPUs (AMD EPYC)."]}